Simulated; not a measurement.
{"formula": "BaLaB12", "space_group": "Fm-3m", "property": "optical response and colour of a metal", "method": {"name": "r²SCAN", "program": "dft", "known_error": "In our tests on 21 metals, its reflectance near 633 nm missed the measured one by 4 percentage points in the median, but by 19 to 28 in copper, TiN and AuAl₂, and in an earlier test by 38 in VN."}, "notes": ["The spectrum is that of independent particles, without local fields or spin–orbit coupling. The free electrons' damping isn't calculated, but taken as 0.1 eV. The transitions between bands are smeared by 0.1 eV, and their lifetimes, which would smooth peaks and dips, are left out.", "A reflectance is a flat surface's at normal incidence, and the colour is that of its mirror reflection in daylight. They and ε are means over polarisations. The film is free-standing and has that mean ε, and the sunlight is AM1.5G. The sphere is far smaller than the wavelength, and a value for a range is a mean over photon energy.", "r²SCAN misplaces the f levels of La, so the transitions from or to them are unreliable.", "The lowest plasmon is taken as the first energy at which ε₁ rises through zero with an ε₂ under 2, or under 5 if that zero is sharp. The strongest peak of energy loss can lie far higher."], "values": {"unscreened_plasma_energy_of_free_electrons_eV": 4.08, "lowest_plasmon_eV": 1.44, "interband_onset_eV": null, "width_of_clear_window_above_plasmon_eV": 0.53, "reflectance_percent": {"450 nm": 28, "550 nm": 28, "633 nm": 20, "650 nm": 18}, "permittivity_at_633_nm": {"ε1": 6.7, "ε2": 1.1}, "interband_ε2": {"0.5 eV": 23, "0.75 eV": 4.0, "1 eV": 1.4, "1.25 eV": 0.69, "1.5 eV": 0.44, "2 eV": 1.2, "3 eV": 6.5, "5 eV": 7.1}, "colour_CIELAB": {"L*": 58, "a*": -7, "b*": -4, "C*": 8}, "sunlight_absorbed_by_an_opaque_piece_percent": 60, "daylight_through_a_10_nm_film_percent": 63, "absorption_of_a_small_sphere_in_water_um2_per_um3": {"400 to 700 nm": 7.7, "700 to 1350 nm": 20}, "mean_interband_ε2_from_800_to_2500_nm": 3.5}, "structure": {"cell": {"a": 8.408}, "sites": [["Ba", "4a", 0, 0, 0], ["La", "4b", 0.5, 0.5, 0.5], ["B", "48g", 0.1012, 0.25, 0.25]], "relaxed_in": "r²SCAN", "starting_structure": "a calculated one from the Alexandria database"}, "ground_state": {"method": "r²SCAN", "program": "dft", "energy_above_hull_meV_per_atom": 1, "magnetic_order": "none"}, "notes_on_the_results": {"notes": ["With the transitions between bands, the lowest plasmon lies at 1.44 eV, where the mean ε₁ rises through zero and ε₂, with the free electrons' part, is 1.0.", "Up to 8 eV, the mean ε₂ of the transitions between bands has local peaks of 43 at 0.4 eV, 6.5 at 3.0 eV, 10 at 4.4 eV and 8.0 at 7.4 eV. It is already over 1 at 0.3 eV, the lowest energy that is looked at, so no onset is given. But it falls under 1 higher up. Counting only energies below 5 eV, it stays there longest from 1.12 eV, and that stretch ends at 1.97 eV. It stays under 1 from the plasmon up to 1.97 eV, which is a clear window of 0.53 eV.", "Between 0.5 and 5 eV, a small sphere of it in water absorbs with its most prominent peak at 1.27 eV, where its cross-section for each volume is 90 μm² per μm³ and ε is −3.3 + 1.5i. The sphere's plasmon needs ε₁ near −3.5 and a small ε₂."]}, "run_times": {"this_property": ["r²SCAN single point with independent-particle optics (14 atoms, 432 k-points, 96 bands, k·p interpolation between the k-points): 27 s on 4 vCPUs (AMD EPYC)."]}}